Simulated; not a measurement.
{"fragment": "cyclo[C(CH2CH3)(Si)CHCHCHCH]", "formula": "SiC7H9", "face": "NiSi(010)", "about": "Part of a network of reactions for the thermal atomic layer deposition of NiSi on itself. The slab was cut from the crystal at rev-vdW-DF2's lattice (a = 5.156, b = 3.364, c = 5.600 Å), and is 6.7 Å thick, with its lowest 40% of atoms held and Ni and Si outermost. In rev-vdW-DF2 its surface energy is 16% above that of the lowest face that was tried, (111), at chemical potentials midway between those of the film's equilibria with its two neighbouring solids. In rev-vdW-DF2's tests of this slab with Cl, CO and an adatom, a finer k-mesh than the energies' moved an energy of adsorption by up to 0.01 eV (0.9%), a wider cell (where the site was the same) by 0.05 eV (3.9%), and more held layers by 0.03 eV (2.3%), where the percentages are of those energies' mean size. Large adsorbates in the wide cell also shift the top atoms sideways, by up to 0.5 Å, which those tests don't cover. ", "method": "Plane-wave PAW DFT. rev-vdW-DF2 made the structures and vibrations, from starts that learned potentials proposed, and r²SCAN+rVV10, optB88-vdW and RPBE are single points on those structures. optB88-vdW is close kin to rev-vdW-DF2, so their agreement shows little, and RPBE has no dispersion, so it binds large fragments too weakly. A star marks what is adsorbed. Each fragment is alone in its cell on a clean face, where a film that grows is crowded and rough. Energies are electronic, with no zero-point energy unless they say so. The slab is Ni40Si40, with its lowest 32 atoms held, in a cell of 1.16 nm² by 25 Å, with a dipole correction. Its k-mesh is 2×2 shifted for structures and 3×3 shifted for energies, which are extrapolated from a Gaussian smearing of 0.2 eV. Each energy had a search for lower electronic states. rev-vdW-DF2's also tested for a magnet, and the other methods have spin only where it found one. Free molecules and solids were relaxed in rev-vdW-DF2 too, in cells and meshes of their own, and each method has one cutoff for them and the slab. Atoms count as bonded within 1.22 times the sum of their covalent radii plus 0.1 Å, and hollows of different stacking aren't told apart. Wavenumbers are with the slab held still, so by the reduced mass the stretch of a bond to one of its atoms is too low, by up to about half where that atom is much the lighter.", "search": "The learned potential PET-MAD relaxed 112 starts, which were made by docking it at random sites. It then tried 96 changes to the lowest. Another learned potential relaxed 144 more starts. DFT relaxed 4 of the proposed structures.", "known_errors": ["Against 9 binding energies of H, O and small molecules on Ru, Rh and Ir, derived from measurements, the mean absolute error was 0.33 eV (29% of the mean size) in rev-vdW-DF2, 0.49 (43%) in r²SCAN+rVV10, 0.33 (29%) in optB88-vdW and 0.29 (25%) in RPBE. In rev-vdW-DF2, all of them were too strong. RPBE's error is mostly that of NH₃ and two alkanes, which it binds too weakly or not at all. In rev-vdW-DF2, 7 differences between them of over 0.2 eV (0.61 on average) were 25% off, and 100% had the right sign. So rev-vdW-DF2 missed our pass mark (0.2 eV and 25%, with differences under 50% off and 85% right in sign). Trends between faces are barely tested. No measured case had a halogen, a precursor or a large ligand, or was on Mo or a compound.", "A random 75 early fragments were searched again, about three times as hard and from another seed. In rev-vdW-DF2 that found a state over 0.1 eV lower (3% of a mean formation energy) in 6 of them, by at most 0.8 eV. The larger ones among them had had about 50 to 65 starts on PET-MAD, where later ones have 112."], "first_starts_that_became_something_else_on_PET-MAD": {"[CH3][CH2][C]12[CH][CH][CH][CH]1[Si]2*": 13, "cyclo[C(CH2CH3)CH(Si)CHCHCH]*": 11, "[CH3][CH2][C]12[CH][CH][CH]3[CH]1[Si]32*": 7, "[CH3][CH2][C]12[CH][CH]3[CH]4[CH]1[Si]342*": 4, "others": 11}, "formation_energy_eV": {"reaction": "7 CH4(g) + SiH4(g) → cyclo[C(CH2CH3)(Si)CHCHCHCH]* + 11.5 H2(g)", "rev-vdW-DF2": 5.16, "r²SCAN+rVV10": 5.77, "optB88-vdW": 5.32, "RPBE": 7.69, "range": "2.53 eV, 42% of their mean size (0.61 eV without RPBE)", "signs": "agree"}, "in_rev-vdW-DF2": {"bonded": "Si to 2 Ni and 2 Si; C to 1 Si (×2); C to 1 Ni (×2)", "bonds_to_the_slab_Å": {"Si9–Ni(s)": [2.27, 2.82], "Si9–Si(s)": [2.29, 2.57], "C10–Si(s)": [1.93], "C12–Si(s)": [1.93], "C14–Ni(s)": [2.15], "C16–Ni(s)": [2.35]}, "own_bonds_Å": {"C1–C5": 1.53, "C5–C8": 1.56, "C8–Si9": 2.0, "C8–C10": 1.56, "C10–C12": 1.55, "C12–C14": 1.52, "C8–C16": 1.51, "C14–C16": 1.39}, "bader_charge_e": -1.07, "bader_charges_e": {"C1": 0.02, "C5": 0.05, "C8": -0.52, "Si9": 0.68, "C10": -0.6, "C12": -0.58, "C14": -0.14, "C16": -0.09}, "work_function_eV": {"clean": 5.01, "with_it": 4.23}, "d_band_centre_of_the_bonded_atoms_when_clean_eV": -1.94, "largest_move_of_a_slab_atom_Å": 0.36, "poses_and_their_eV_above_it_on_the_structures_mesh": [["Si to 2 Ni and 2 Si; C to 1 Si (×2); C to 1 Ni (×2)", 0.0], ["Si to 2 Ni and 2 Si; C to 1 Si (×2)", 0.28], ["Si to 2 Ni and 2 Si; C to 1 Si (×2); C to 1 Ni (×2)", 0.33], ["Si to 2 Ni and 2 Si; C to 1 Si (×2)", 0.34]], "structure_Å": "C1 0.00 0.00 4.21; H2 -0.34 0.95 3.76; H3 -0.70 -0.78 3.89; H4 -0.09 0.10 5.30; C5 1.44 -0.33 3.83; H6 1.78 -1.23 4.38; H7 2.10 0.49 4.15; C8 1.68 -0.59 2.31; Si9 0.89 0.94 1.28; C10 0.99 -1.89 1.80; H11 0.10 -2.15 2.39; C12 2.05 -3.02 1.82; H13 1.82 -3.85 2.50; C14 3.35 -2.29 2.10; H15 4.25 -2.81 2.45; C16 3.15 -0.92 2.16; H17 3.92 -0.22 2.49; Ni(s) 1.20 0.56 -1.50; Si(s) 2.64 1.71 0.01; Si(s) 0.31 -1.28 0.10; Ni(s) -0.99 0.66 0.05; Si(s) 2.57 -3.52 0.03; Ni(s) 4.09 -1.72 0.17"}, "run_times": ["a search for a fragment's poses with the learned potential PET-MAD (97 atoms): 830 s on 16 vCPUs (AMD EPYC).", "relaxations with a learned potential, and not DFT (97 atoms): 19 s on one shared H100.", "rev-vdW-DF2 relaxation of a slab, 5 runs (80 to 97 atoms): 40 to 233 s each on 16 vCPUs (AMD EPYC, Intel Xeon).", "rev-vdW-DF2 single point on a slab, with a search for lower electronic states, 3 runs (80 to 97 atoms): 38 to 584 s each on 16 vCPUs (AMD EPYC, Intel Xeon).", "r²SCAN+rVV10 single point on a slab, with a search for lower electronic states, 2 runs (80 to 97 atoms): 169 to 477 s each on 16 vCPUs (AMD EPYC, Intel Xeon).", "optB88-vdW single point on a slab, with a search for lower electronic states, 2 runs (80 to 97 atoms): 35 to 120 s each on 16 vCPUs (AMD EPYC, Intel Xeon).", "RPBE single point on a slab, with a search for lower electronic states, 2 runs (80 to 97 atoms): 28 to 54 s each on 16 vCPUs (AMD EPYC).", "rev-vdW-DF2 force constants of an adsorbate by finite differences in the DFT code, 3 runs (97 atoms): 575 to 1,930 s each on 16 vCPUs (AMD EPYC, Intel Xeon)."]}